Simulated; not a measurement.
{"series": "A free film of Hf0.5Zr0.5O2 with faces that come from the fluorite cube's {110}, 5 layers of cations thick, at its crystal's own lattice, bare", "what_changes": "the phase and its face", "about": "These values are gathered from the members' own records, and the series may have further members that aren't given here. A pair of members is compared in the methods that have both. The methods disagree on it if two put it in opposite orders, each by more than any stated margin, and it's otherwise too close to tell if one is within that margin. Signs are counted likewise. A percentage is null where the mean size is within the margin. Agreement between methods doesn't show that they're right.", "quantities": [{"quantity": "the mean surface energy of its two faces, in J/m²", "methods_and_checks": ["Single points, in VASP unless another code is named, on r²SCAN+rVV10 structures that the learned potential PET-MAD searched, at 0 K with static nuclei. One-shot HSE06 is HSE06's energy and levels on r²SCAN+rVV10's orbitals, without self-consistency. r²SCAN+rVV10's bare surface energies, as means over Wulff shapes, against 17 measured on oxides, nearly all by calorimetry on powders: 28% off on average (our mark is 25%), and 7 are too large in size; the changes between them are 79% off (mark 50%), and 37 of 49 go the right way. This missed our marks. The measurements disagree too: monoclinic ZrO2 has 3.45 J/m² by its heat of solution (Radha et al., 2009), and 1.93 by that of adsorbing water (Drazin and Castro, 2015). r²SCAN+rVV10's shifts of the outer atoms, against 18 from diffraction on TiO2, Al2O3, MgO and ZnO: 64% off on average (our mark is 40%), and 12 are too large in size; 16 of 18 have the right sign. This missed our marks. A search with twice the effort, from another seed, found a lower form, by over 0.02 J/m², in 0 of 40 bare films that keep their phase. The largest gain was 0.00 J/m², or 0% of their mean surface energy. The records give the forms so found, but a film with no such start may have missed as much."], "members": [{"member": "antipolar orthorhombic (Pbca), (011)", "note": "It was cut through a plane of cations, which left at least one face grooved or stepped, with its outer plane only partly filled. Its layers here are equal groups of cations in order of their heights as cut, and one may span two planes.", "r²SCAN+rVV10": 1.888, "r²SCAN": 1.617, "PBEsol": 1.518, "LDA": 1.778, "one-shot HSE06": 1.472}, {"member": "antipolar orthorhombic (Pbca), (201)", "note": "A film that we count as having left this phase is 0.02 J/m² lower in r²SCAN+rVV10.", "r²SCAN+rVV10": 1.873, "r²SCAN": 1.625, "PBEsol": 1.518, "LDA": 1.761, "one-shot HSE06": 1.508}, {"member": "antipolar orthorhombic (Pbca), (210)", "note": "A film that we count as having left this phase is 0.09 J/m² lower in r²SCAN+rVV10. Its cut leaves two unlike faces.", "r²SCAN+rVV10": 2.049, "r²SCAN": 1.8, "PBEsol": 1.69, "LDA": 1.919, "one-shot HSE06": 1.669}, {"member": "monoclinic (P2₁/c), (-101)", "r²SCAN+rVV10": 1.757, "r²SCAN": 1.533, "PBEsol": 1.428, "LDA": 1.647, "one-shot HSE06": 1.409, "HSE06": 1.405}, {"member": "monoclinic (P2₁/c), (011)", "note": "Its cut leaves two unlike faces.", "r²SCAN+rVV10": 2.034, "r²SCAN": 1.803, "PBEsol": 1.703, "LDA": 1.94, "one-shot HSE06": 1.683, "HSE06": 1.679}, {"member": "monoclinic (P2₁/c), (101)", "r²SCAN+rVV10": 1.993, "r²SCAN": 1.746, "PBEsol": 1.666, "LDA": 1.945, "one-shot HSE06": 1.596, "HSE06": 1.594}, {"member": "monoclinic (P2₁/c), (110)", "note": "Its cut leaves two unlike faces.", "r²SCAN+rVV10": 1.996, "r²SCAN": 1.767, "PBEsol": 1.665, "LDA": 1.895, "one-shot HSE06": 1.649, "HSE06": 1.646}, {"member": "non-polar orthorhombic (Pbcn), (011)", "note": "A film that we count as having left this phase is 0.07 J/m² lower in r²SCAN+rVV10.", "r²SCAN+rVV10": 2.029, "r²SCAN": 1.807, "PBEsol": 1.672, "LDA": 1.899, "one-shot HSE06": 1.675, "HSE06": 1.67}, {"member": "non-polar orthorhombic (Pbcn), (101)", "note": "A film that we count as having left this phase is 0.02 J/m² lower in r²SCAN+rVV10.", "r²SCAN+rVV10": 1.86, "r²SCAN": 1.66, "PBEsol": 1.54, "LDA": 1.751, "one-shot HSE06": 1.59, "HSE06": 1.586}, {"member": "polar orthorhombic (Pca2₁), (011)", "note": "A film that we count as having left this phase is 0.07 J/m² lower in r²SCAN+rVV10. Its faces have over 11 μC/cm² of uncancelled charge."}, {"member": "polar orthorhombic (Pca2₁), (101)", "note": "A film that we count as having left this phase is 0.05 J/m² lower in r²SCAN+rVV10. Its faces have over 11 μC/cm² of uncancelled charge."}, {"member": "polar orthorhombic (Pca2₁), (110)", "note": "Its cut leaves two unlike faces.", "r²SCAN+rVV10": 2.078, "r²SCAN": 1.832, "PBEsol": 1.715, "LDA": 1.944, "one-shot HSE06": 1.693, "HSE06": 1.689}, {"member": "tetragonal (P4₂/nmc), (100)", "note": "A film that we count as having left this phase is 0.14 J/m² lower in r²SCAN+rVV10. Any faces with which it leaves its phase are passed over, so its faces needn't be those that it has at other thicknesses.", "r²SCAN+rVV10": 1.897, "r²SCAN": 1.657, "PBEsol": 1.548, "LDA": 1.776, "one-shot HSE06": 1.554, "HSE06": 1.55}, {"member": "tetragonal (P4₂/nmc), (112)", "note": "It has left its phase, as it was cut."}], "agreement": {"margin": 0.02, "all methods": {"on_each_member's_sign": {"agree": 11, "disagree": 0}, "on_each_pair's_order": {"agree": 36, "disagree": 5, "too_close_to_tell": 14}}, "r²SCAN against r²SCAN+rVV10": {"on_each_member's_sign": {"agree": 11, "disagree": 0}, "on_each_pair's_order": {"agree": 46, "disagree": 1, "too_close_to_tell": 8}, "mean_difference": -0.237, "mean_absolute_difference_as_percent_of_the_mean_size": 12.2, "mean_absolute_difference_in_changes_between_members_as_percent_of_their_mean_size": 18.2}, "PBEsol against r²SCAN+rVV10": {"on_each_member's_sign": {"agree": 11, "disagree": 0}, "on_each_pair's_order": {"agree": 43, "disagree": 1, "too_close_to_tell": 11}, "mean_difference": -0.345, "mean_absolute_difference_as_percent_of_the_mean_size": 17.7, "mean_absolute_difference_in_changes_between_members_as_percent_of_their_mean_size": 17.4}, "LDA against r²SCAN+rVV10": {"on_each_member's_sign": {"agree": 11, "disagree": 0}, "on_each_pair's_order": {"agree": 41, "disagree": 2, "too_close_to_tell": 12}, "mean_difference": -0.109, "mean_absolute_difference_as_percent_of_the_mean_size": 5.6, "mean_absolute_difference_in_changes_between_members_as_percent_of_their_mean_size": 21.3}, "one-shot HSE06 against r²SCAN+rVV10": {"on_each_member's_sign": {"agree": 11, "disagree": 0}, "on_each_pair's_order": {"agree": 42, "disagree": 2, "too_close_to_tell": 11}, "mean_difference": -0.36, "mean_absolute_difference_as_percent_of_the_mean_size": 18.4, "mean_absolute_difference_in_changes_between_members_as_percent_of_their_mean_size": 35.3}, "HSE06 against r²SCAN+rVV10": {"on_each_member's_sign": {"agree": 8, "disagree": 0}, "on_each_pair's_order": {"agree": 22, "disagree": 1, "too_close_to_tell": 5}, "mean_difference": -0.353, "mean_absolute_difference_as_percent_of_the_mean_size": 18.1, "mean_absolute_difference_in_changes_between_members_as_percent_of_their_mean_size": 31.7}}}, {"quantity": "the film's energy over the compound's usual crystal, in meV per cation", "methods_and_checks": ["Single points, in VASP unless another code is named, on r²SCAN+rVV10 structures that the learned potential PET-MAD searched, at 0 K with static nuclei. One-shot HSE06 is HSE06's energy and levels on r²SCAN+rVV10's orbitals, without self-consistency. r²SCAN+rVV10's bare surface energies, as means over Wulff shapes, against 17 measured on oxides, nearly all by calorimetry on powders: 28% off on average (our mark is 25%), and 7 are too large in size; the changes between them are 79% off (mark 50%), and 37 of 49 go the right way. This missed our marks. The measurements disagree too: monoclinic ZrO2 has 3.45 J/m² by its heat of solution (Radha et al., 2009), and 1.93 by that of adsorbing water (Drazin and Castro, 2015). r²SCAN+rVV10's shifts of the outer atoms, against 18 from diffraction on TiO2, Al2O3, MgO and ZnO: 64% off on average (our mark is 40%), and 12 are too large in size; 16 of 18 have the right sign. This missed our marks. A search with twice the effort, from another seed, found a lower form, by over 0.02 J/m², in 0 of 40 bare films that keep their phase. The largest gain was 0.00 J/m², or 0% of their mean surface energy. The records give the forms so found, but a film with no such start may have missed as much."], "members": [{"member": "antipolar orthorhombic (Pbca), (011)", "note": "It was cut through a plane of cations, which left at least one face grooved or stepped, with its outer plane only partly filled. Its layers here are equal groups of cations in order of their heights as cut, and one may span two planes.", "r²SCAN+rVV10": 882.1, "r²SCAN": 778.1, "PBEsol": 732.5, "LDA": 837.1, "one-shot HSE06": 725.8}, {"member": "antipolar orthorhombic (Pbca), (201)", "note": "A film that we count as having left this phase is 0.02 J/m² lower in r²SCAN+rVV10.", "r²SCAN+rVV10": 894.1, "r²SCAN": 798.1, "PBEsol": 747.8, "LDA": 847.2, "one-shot HSE06": 757.5}, {"member": "antipolar orthorhombic (Pbca), (210)", "note": "A film that we count as having left this phase is 0.09 J/m² lower in r²SCAN+rVV10. Its cut leaves two unlike faces.", "r²SCAN+rVV10": 960.8, "r²SCAN": 866.0, "PBEsol": 815.5, "LDA": 906.8, "one-shot HSE06": 819.7}, {"member": "monoclinic (P2₁/c), (-101)", "r²SCAN+rVV10": 768.4, "r²SCAN": 670.3, "PBEsol": 624.4, "LDA": 720.3, "one-shot HSE06": 616.1, "HSE06": 614.5}, {"member": "monoclinic (P2₁/c), (011)", "note": "Its cut leaves two unlike faces.", "r²SCAN+rVV10": 954.3, "r²SCAN": 846.0, "PBEsol": 799.4, "LDA": 910.5, "one-shot HSE06": 789.6, "HSE06": 787.9}, {"member": "monoclinic (P2₁/c), (101)", "r²SCAN+rVV10": 1024.2, "r²SCAN": 897.1, "PBEsol": 856.0, "LDA": 999.2, "one-shot HSE06": 820.2, "HSE06": 819.0}, {"member": "monoclinic (P2₁/c), (110)", "note": "Its cut leaves two unlike faces.", "r²SCAN+rVV10": 952.3, "r²SCAN": 842.8, "PBEsol": 794.1, "LDA": 903.8, "one-shot HSE06": 786.5, "HSE06": 784.9}, {"member": "non-polar orthorhombic (Pbcn), (011)", "note": "A film that we count as having left this phase is 0.07 J/m² lower in r²SCAN+rVV10.", "r²SCAN+rVV10": 1099.4, "r²SCAN": 968.9, "PBEsol": 943.4, "LDA": 1099.6, "one-shot HSE06": 880.7, "HSE06": 880.5}, {"member": "non-polar orthorhombic (Pbcn), (101)", "note": "A film that we count as having left this phase is 0.02 J/m² lower in r²SCAN+rVV10.", "r²SCAN+rVV10": 1082.1, "r²SCAN": 955.1, "PBEsol": 932.8, "LDA": 1088.8, "one-shot HSE06": 894.4, "HSE06": 893.9}, {"member": "polar orthorhombic (Pca2₁), (011)", "note": "A film that we count as having left this phase is 0.07 J/m² lower in r²SCAN+rVV10. Its faces have over 11 μC/cm² of uncancelled charge.", "r²SCAN+rVV10": 983.5, "r²SCAN": 885.2, "PBEsol": 835.1, "LDA": 930.2, "one-shot HSE06": 838.9, "HSE06": 836.6}, {"member": "polar orthorhombic (Pca2₁), (101)", "note": "A film that we count as having left this phase is 0.05 J/m² lower in r²SCAN+rVV10. Its faces have over 11 μC/cm² of uncancelled charge.", "r²SCAN+rVV10": 1010.1, "r²SCAN": 912.8, "PBEsol": 856.7, "LDA": 947.1, "one-shot HSE06": 859.4, "HSE06": 856.7}, {"member": "polar orthorhombic (Pca2₁), (110)", "note": "Its cut leaves two unlike faces.", "r²SCAN+rVV10": 994.2, "r²SCAN": 897.2, "PBEsol": 843.8, "LDA": 937.4, "one-shot HSE06": 844.7, "HSE06": 843.2}, {"member": "tetragonal (P4₂/nmc), (100)", "note": "A film that we count as having left this phase is 0.14 J/m² lower in r²SCAN+rVV10. Any faces with which it leaves its phase are passed over, so its faces needn't be those that it has at other thicknesses.", "r²SCAN+rVV10": 972.9, "r²SCAN": 880.9, "PBEsol": 823.3, "LDA": 907.0, "one-shot HSE06": 845.3, "HSE06": 842.2}, {"member": "tetragonal (P4₂/nmc), (112)", "note": "It has left its phase, as it was cut.", "r²SCAN+rVV10": 959.8, "r²SCAN": 864.6, "PBEsol": 813.2, "LDA": 912.3, "one-shot HSE06": 824.1, "HSE06": 822.8}], "agreement": {"margin": 3.0, "all methods": {"on_each_member's_sign": {"agree": 14, "disagree": 0}, "on_each_pair's_order": {"agree": 74, "disagree": 10, "too_close_to_tell": 7}}, "r²SCAN against r²SCAN+rVV10": {"on_each_member's_sign": {"agree": 14, "disagree": 0}, "on_each_pair's_order": {"agree": 87, "disagree": 1, "too_close_to_tell": 3}, "mean_difference": -105.0, "mean_absolute_difference_as_percent_of_the_mean_size": 10.9, "mean_absolute_difference_in_changes_between_members_as_percent_of_their_mean_size": 15.7}, "PBEsol against r²SCAN+rVV10": {"on_each_member's_sign": {"agree": 14, "disagree": 0}, "on_each_pair's_order": {"agree": 88, "disagree": 0, "too_close_to_tell": 3}, "mean_difference": -151.0, "mean_absolute_difference_as_percent_of_the_mean_size": 15.7, "mean_absolute_difference_in_changes_between_members_as_percent_of_their_mean_size": 7.5}, "LDA against r²SCAN+rVV10": {"on_each_member's_sign": {"agree": 14, "disagree": 0}, "on_each_pair's_order": {"agree": 83, "disagree": 3, "too_close_to_tell": 5}, "mean_difference": -42.2, "mean_absolute_difference_as_percent_of_the_mean_size": 4.5, "mean_absolute_difference_in_changes_between_members_as_percent_of_their_mean_size": 24.4}, "one-shot HSE06 against r²SCAN+rVV10": {"on_each_member's_sign": {"agree": 14, "disagree": 0}, "on_each_pair's_order": {"agree": 80, "disagree": 7, "too_close_to_tell": 4}, "mean_difference": -160.0, "mean_absolute_difference_as_percent_of_the_mean_size": 16.5, "mean_absolute_difference_in_changes_between_members_as_percent_of_their_mean_size": 32.2}, "HSE06 against r²SCAN+rVV10": {"on_each_member's_sign": {"agree": 11, "disagree": 0}, "on_each_pair's_order": {"agree": 46, "disagree": 7, "too_close_to_tell": 2}, "mean_difference": -165.0, "mean_absolute_difference_as_percent_of_the_mean_size": 16.8, "mean_absolute_difference_in_changes_between_members_as_percent_of_their_mean_size": 35.3}}}, {"quantity": "the film's gap, in eV", "methods_and_checks": ["Single points, in VASP unless another code is named, on r²SCAN+rVV10 structures that the learned potential PET-MAD searched, at 0 K with static nuclei. One-shot HSE06 is HSE06's energy and levels on r²SCAN+rVV10's orbitals, without self-consistency. The crystals' ionisation energies in HSE06, one-shot or self-consistent, against 9 from photoemission on oxides and GaN: 7% off on average (our mark is 10%), and 3 are too large in size; the changes between them are 71% off (mark 50%), and 24 of 27 go the right way. This missed our marks. A search with twice the effort, from another seed, found a lower form, by over 0.02 J/m², in 0 of 40 bare films that keep their phase. The largest gain was 0.00 J/m², or 0% of their mean surface energy. The records give the forms so found, but a film with no such start may have missed as much. One-shot gaps are wider than self-consistent ones by 10% in TiO2, 32% in CeO2, and within 5% of them in our other compounds that had both."], "members": [{"member": "antipolar orthorhombic (Pbca), (011)", "note": "It was cut through a plane of cations, which left at least one face grooved or stepped, with its outer plane only partly filled. Its layers here are equal groups of cations in order of their heights as cut, and one may span two planes.", "r²SCAN+rVV10": 3.92, "one-shot HSE06": 5.14}, {"member": "antipolar orthorhombic (Pbca), (201)", "note": "A film that we count as having left this phase is 0.02 J/m² lower in r²SCAN+rVV10.", "r²SCAN+rVV10": 3.74, "one-shot HSE06": 4.83}, {"member": "antipolar orthorhombic (Pbca), (210)", "note": "A film that we count as having left this phase is 0.09 J/m² lower in r²SCAN+rVV10. Its cut leaves two unlike faces.", "r²SCAN+rVV10": 3.59, "one-shot HSE06": 4.83}, {"member": "monoclinic (P2₁/c), (-101)", "r²SCAN+rVV10": 4.26, "one-shot HSE06": 5.5, "HSE06": 5.42}, {"member": "monoclinic (P2₁/c), (011)", "note": "Its cut leaves two unlike faces.", "r²SCAN+rVV10": 3.98, "one-shot HSE06": 5.17, "HSE06": 5.06}, {"member": "monoclinic (P2₁/c), (101)", "r²SCAN+rVV10": 4.4, "one-shot HSE06": 5.64, "HSE06": 5.52}, {"member": "monoclinic (P2₁/c), (110)", "note": "Its cut leaves two unlike faces.", "r²SCAN+rVV10": 3.83, "one-shot HSE06": 4.91, "HSE06": 4.77}, {"member": "non-polar orthorhombic (Pbcn), (011)", "note": "A film that we count as having left this phase is 0.07 J/m² lower in r²SCAN+rVV10.", "r²SCAN+rVV10": 4.4, "one-shot HSE06": 5.61, "HSE06": 5.45}, {"member": "non-polar orthorhombic (Pbcn), (101)", "note": "A film that we count as having left this phase is 0.02 J/m² lower in r²SCAN+rVV10.", "r²SCAN+rVV10": 4.26, "one-shot HSE06": 5.41, "HSE06": 5.27}, {"member": "polar orthorhombic (Pca2₁), (011)", "note": "A film that we count as having left this phase is 0.07 J/m² lower in r²SCAN+rVV10. Its faces have over 11 μC/cm² of uncancelled charge.", "r²SCAN+rVV10": 3.11, "one-shot HSE06": 4.2, "HSE06": 3.96}, {"member": "polar orthorhombic (Pca2₁), (101)", "note": "A film that we count as having left this phase is 0.05 J/m² lower in r²SCAN+rVV10. Its faces have over 11 μC/cm² of uncancelled charge.", "r²SCAN+rVV10": 3.75, "one-shot HSE06": 4.94, "HSE06": 4.73}, {"member": "polar orthorhombic (Pca2₁), (110)", "note": "Its cut leaves two unlike faces.", "r²SCAN+rVV10": 3.69, "one-shot HSE06": 4.9, "HSE06": 4.77}, {"member": "tetragonal (P4₂/nmc), (100)", "note": "A film that we count as having left this phase is 0.14 J/m² lower in r²SCAN+rVV10. Any faces with which it leaves its phase are passed over, so its faces needn't be those that it has at other thicknesses.", "r²SCAN+rVV10": 3.58, "one-shot HSE06": 4.75, "HSE06": 4.62}, {"member": "tetragonal (P4₂/nmc), (112)", "note": "It has left its phase, as it was cut.", "r²SCAN+rVV10": 3.72, "one-shot HSE06": 4.94, "HSE06": 4.82}], "agreement": {"margin": 0.05, "all methods": {"on_each_member's_sign": {"agree": 14, "disagree": 0}, "on_each_pair's_order": {"agree": 76, "disagree": 0, "too_close_to_tell": 15}}, "one-shot HSE06 against r²SCAN+rVV10": {"on_each_member's_sign": {"agree": 14, "disagree": 0}, "on_each_pair's_order": {"agree": 77, "disagree": 0, "too_close_to_tell": 14}, "mean_difference": 1.18, "mean_absolute_difference_as_percent_of_the_mean_size": 30.5, "mean_absolute_difference_in_changes_between_members_as_percent_of_their_mean_size": 15.6}, "HSE06 against r²SCAN+rVV10": {"on_each_member's_sign": {"agree": 11, "disagree": 0}, "on_each_pair's_order": {"agree": 46, "disagree": 0, "too_close_to_tell": 9}, "mean_difference": 1.04, "mean_absolute_difference_as_percent_of_the_mean_size": 26.5, "mean_absolute_difference_in_changes_between_members_as_percent_of_their_mean_size": 22.0}}}, {"quantity": "the crystal's ionisation energy through the film's faces, as their mean, in eV", "methods_and_checks": ["Single points, in VASP unless another code is named, on r²SCAN+rVV10 structures that the learned potential PET-MAD searched, at 0 K with static nuclei. One-shot HSE06 is HSE06's energy and levels on r²SCAN+rVV10's orbitals, without self-consistency. The crystals' ionisation energies in HSE06, one-shot or self-consistent, against 9 from photoemission on oxides and GaN: 7% off on average (our mark is 10%), and 3 are too large in size; the changes between them are 71% off (mark 50%), and 24 of 27 go the right way. This missed our marks. A search with twice the effort, from another seed, found a lower form, by over 0.02 J/m², in 0 of 40 bare films that keep their phase. The largest gain was 0.00 J/m², or 0% of their mean surface energy. The records give the forms so found, but a film with no such start may have missed as much. One-shot gaps are wider than self-consistent ones by 10% in TiO2, 32% in CeO2, and within 5% of them in our other compounds that had both."], "members": [{"member": "antipolar orthorhombic (Pbca), (011)", "note": "It was cut through a plane of cations, which left at least one face grooved or stepped, with its outer plane only partly filled. Its layers here are equal groups of cations in order of their heights as cut, and one may span two planes.", "r²SCAN+rVV10": 7.14, "one-shot HSE06": 7.89}, {"member": "antipolar orthorhombic (Pbca), (201)", "note": "A film that we count as having left this phase is 0.02 J/m² lower in r²SCAN+rVV10.", "r²SCAN+rVV10": 6.91, "one-shot HSE06": 7.66}, {"member": "antipolar orthorhombic (Pbca), (210)", "note": "A film that we count as having left this phase is 0.09 J/m² lower in r²SCAN+rVV10. Its cut leaves two unlike faces.", "r²SCAN+rVV10": 6.39, "one-shot HSE06": 7.15}, {"member": "monoclinic (P2₁/c), (-101)", "r²SCAN+rVV10": 7.08, "one-shot HSE06": 7.82, "HSE06": 7.78}, {"member": "monoclinic (P2₁/c), (011)", "note": "Its cut leaves two unlike faces.", "r²SCAN+rVV10": 6.55, "one-shot HSE06": 7.28, "HSE06": 7.22}, {"member": "monoclinic (P2₁/c), (101)", "r²SCAN+rVV10": 6.95, "one-shot HSE06": 7.68, "HSE06": 7.65}, {"member": "monoclinic (P2₁/c), (110)", "note": "Its cut leaves two unlike faces.", "r²SCAN+rVV10": 6.21, "one-shot HSE06": 6.94, "HSE06": 6.87}, {"member": "non-polar orthorhombic (Pbcn), (011)", "note": "A film that we count as having left this phase is 0.07 J/m² lower in r²SCAN+rVV10.", "r²SCAN+rVV10": 6.8, "one-shot HSE06": 7.56, "HSE06": 7.51}, {"member": "non-polar orthorhombic (Pbcn), (101)", "note": "A film that we count as having left this phase is 0.02 J/m² lower in r²SCAN+rVV10.", "r²SCAN+rVV10": 6.73, "one-shot HSE06": 7.48, "HSE06": 7.43}, {"member": "polar orthorhombic (Pca2₁), (011)", "note": "A film that we count as having left this phase is 0.07 J/m² lower in r²SCAN+rVV10. Its faces have over 11 μC/cm² of uncancelled charge."}, {"member": "polar orthorhombic (Pca2₁), (101)", "note": "A film that we count as having left this phase is 0.05 J/m² lower in r²SCAN+rVV10. Its faces have over 11 μC/cm² of uncancelled charge."}, {"member": "polar orthorhombic (Pca2₁), (110)", "note": "Its cut leaves two unlike faces.", "r²SCAN+rVV10": 6.29, "one-shot HSE06": 7.05, "HSE06": 6.98}, {"member": "tetragonal (P4₂/nmc), (100)", "note": "A film that we count as having left this phase is 0.14 J/m² lower in r²SCAN+rVV10. Any faces with which it leaves its phase are passed over, so its faces needn't be those that it has at other thicknesses.", "r²SCAN+rVV10": 6.21, "one-shot HSE06": 6.91, "HSE06": 6.84}, {"member": "tetragonal (P4₂/nmc), (112)", "note": "It has left its phase, as it was cut."}], "agreement": {"margin": 0.05, "all methods": {"on_each_member's_sign": {"agree": 11, "disagree": 0}, "on_each_pair's_order": {"agree": 53, "disagree": 0, "too_close_to_tell": 2}}, "one-shot HSE06 against r²SCAN+rVV10": {"on_each_member's_sign": {"agree": 11, "disagree": 0}, "on_each_pair's_order": {"agree": 53, "disagree": 0, "too_close_to_tell": 2}, "mean_difference": 0.742, "mean_absolute_difference_as_percent_of_the_mean_size": 11.1, "mean_absolute_difference_in_changes_between_members_as_percent_of_their_mean_size": 4.9}, "HSE06 against r²SCAN+rVV10": {"on_each_member's_sign": {"agree": 8, "disagree": 0}, "on_each_pair's_order": {"agree": 27, "disagree": 0, "too_close_to_tell": 1}, "mean_difference": 0.682, "mean_absolute_difference_as_percent_of_the_mean_size": 10.3, "mean_absolute_difference_in_changes_between_members_as_percent_of_their_mean_size": 7.5}}}, {"quantity": "the mean surface stress, in N/m", "methods_and_checks": ["Single points, in VASP unless another code is named, on r²SCAN+rVV10 structures that the learned potential PET-MAD searched, at 0 K with static nuclei. One-shot HSE06 is HSE06's energy and levels on r²SCAN+rVV10's orbitals, without self-consistency. It hasn't been checked against measurements. A search with twice the effort, from another seed, found a lower form, by over 0.02 J/m², in 0 of 40 bare films that keep their phase. The largest gain was 0.00 J/m², or 0% of their mean surface energy. The records give the forms so found, but a film with no such start may have missed as much."], "members": [{"member": "antipolar orthorhombic (Pbca), (011)", "note": "It was cut through a plane of cations, which left at least one face grooved or stepped, with its outer plane only partly filled. Its layers here are equal groups of cations in order of their heights as cut, and one may span two planes.", "r²SCAN+rVV10": 1.66}, {"member": "antipolar orthorhombic (Pbca), (201)", "note": "A film that we count as having left this phase is 0.02 J/m² lower in r²SCAN+rVV10.", "r²SCAN+rVV10": 2.58}, {"member": "antipolar orthorhombic (Pbca), (210)", "note": "A film that we count as having left this phase is 0.09 J/m² lower in r²SCAN+rVV10. Its cut leaves two unlike faces.", "r²SCAN+rVV10": 0.88}, {"member": "monoclinic (P2₁/c), (-101)", "r²SCAN+rVV10": 1.57}, {"member": "monoclinic (P2₁/c), (011)", "note": "Its cut leaves two unlike faces.", "r²SCAN+rVV10": 1.7}, {"member": "monoclinic (P2₁/c), (101)", "r²SCAN+rVV10": 1.37}, {"member": "monoclinic (P2₁/c), (110)", "note": "Its cut leaves two unlike faces.", "r²SCAN+rVV10": 1.87}, {"member": "non-polar orthorhombic (Pbcn), (011)", "note": "A film that we count as having left this phase is 0.07 J/m² lower in r²SCAN+rVV10.", "r²SCAN+rVV10": 0.16}, {"member": "non-polar orthorhombic (Pbcn), (101)", "note": "A film that we count as having left this phase is 0.02 J/m² lower in r²SCAN+rVV10.", "r²SCAN+rVV10": 4.17}, {"member": "polar orthorhombic (Pca2₁), (011)", "note": "A film that we count as having left this phase is 0.07 J/m² lower in r²SCAN+rVV10. Its faces have over 11 μC/cm² of uncancelled charge."}, {"member": "polar orthorhombic (Pca2₁), (101)", "note": "A film that we count as having left this phase is 0.05 J/m² lower in r²SCAN+rVV10. Its faces have over 11 μC/cm² of uncancelled charge."}, {"member": "polar orthorhombic (Pca2₁), (110)", "note": "Its cut leaves two unlike faces.", "r²SCAN+rVV10": 0.17}, {"member": "tetragonal (P4₂/nmc), (100)", "note": "A film that we count as having left this phase is 0.14 J/m² lower in r²SCAN+rVV10. Any faces with which it leaves its phase are passed over, so its faces needn't be those that it has at other thicknesses.", "r²SCAN+rVV10": 3.48}, {"member": "tetragonal (P4₂/nmc), (112)", "note": "It has left its phase, as it was cut."}]}, {"quantity": "the vacuum's level beside the polarisation's negative face, over that beside its positive one, in eV", "methods_and_checks": ["Single points, in VASP unless another code is named, on r²SCAN+rVV10 structures that the learned potential PET-MAD searched, at 0 K with static nuclei. One-shot HSE06 is HSE06's energy and levels on r²SCAN+rVV10's orbitals, without self-consistency. It hasn't been checked against measurements. A search with twice the effort, from another seed, found a lower form, by over 0.02 J/m², in 0 of 40 bare films that keep their phase. The largest gain was 0.00 J/m², or 0% of their mean surface energy. The records give the forms so found, but a film with no such start may have missed as much."], "members": [{"member": "polar orthorhombic (Pca2₁), (011)", "note": "A film that we count as having left this phase is 0.07 J/m² lower in r²SCAN+rVV10. Its faces have over 11 μC/cm² of uncancelled charge.", "r²SCAN+rVV10": 1.42, "r²SCAN": 1.42, "PBEsol": 1.3, "LDA": 1.3}, {"member": "polar orthorhombic (Pca2₁), (101)", "note": "A film that we count as having left this phase is 0.05 J/m² lower in r²SCAN+rVV10. Its faces have over 11 μC/cm² of uncancelled charge.", "r²SCAN+rVV10": 1.02, "r²SCAN": 1.03, "PBEsol": 0.95, "LDA": 0.95}], "agreement": {"margin": 0.05, "all methods": {"on_each_member's_sign": {"agree": 2, "disagree": 0}, "on_each_pair's_order": {"agree": 1, "disagree": 0}}, "r²SCAN against r²SCAN+rVV10": {"on_each_member's_sign": {"agree": 2, "disagree": 0}, "on_each_pair's_order": {"agree": 1, "disagree": 0}, "mean_difference": 0.005, "mean_absolute_difference_as_percent_of_the_mean_size": 0.4, "mean_absolute_difference_in_changes_between_members_as_percent_of_their_mean_size": 2.5}, "PBEsol against r²SCAN+rVV10": {"on_each_member's_sign": {"agree": 2, "disagree": 0}, "on_each_pair's_order": {"agree": 1, "disagree": 0}, "mean_difference": -0.095, "mean_absolute_difference_as_percent_of_the_mean_size": 7.8, "mean_absolute_difference_in_changes_between_members_as_percent_of_their_mean_size": 12.5}, "LDA against r²SCAN+rVV10": {"on_each_member's_sign": {"agree": 2, "disagree": 0}, "on_each_pair's_order": {"agree": 1, "disagree": 0}, "mean_difference": -0.095, "mean_absolute_difference_as_percent_of_the_mean_size": 7.8, "mean_absolute_difference_in_changes_between_members_as_percent_of_their_mean_size": 12.5}}}, {"quantity": "the polar shift in the film's middle, as a percentage of the crystal's", "methods_and_checks": ["Single points, in VASP unless another code is named, on r²SCAN+rVV10 structures that the learned potential PET-MAD searched, at 0 K with static nuclei. One-shot HSE06 is HSE06's energy and levels on r²SCAN+rVV10's orbitals, without self-consistency. It hasn't been checked against measurements. A search with twice the effort, from another seed, found a lower form, by over 0.02 J/m², in 0 of 40 bare films that keep their phase. The largest gain was 0.00 J/m², or 0% of their mean surface energy. The records give the forms so found, but a film with no such start may have missed as much."], "members": [{"member": "polar orthorhombic (Pca2₁), (011)", "note": "A film that we count as having left this phase is 0.07 J/m² lower in r²SCAN+rVV10. Its faces have over 11 μC/cm² of uncancelled charge.", "r²SCAN+rVV10": 80.0}, {"member": "polar orthorhombic (Pca2₁), (101)", "note": "A film that we count as having left this phase is 0.05 J/m² lower in r²SCAN+rVV10. Its faces have over 11 μC/cm² of uncancelled charge.", "r²SCAN+rVV10": 23.0}, {"member": "polar orthorhombic (Pca2₁), (110)", "note": "Its cut leaves two unlike faces.", "r²SCAN+rVV10": 91.0}]}]}